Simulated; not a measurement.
{"formula": "TaMoO4", "space_group": "Cmmm", "property": "a calculation that gave no result", "of": {"calculation": "magnetocrystalline anisotropy", "settings": {"functional": "r2SCAN", "self-consistent": false}}, "method": {"name": "magnetocrystalline anisotropy, for the crystal as relaxed in r²SCAN+U (U = 2.7 eV on Mo)", "program": "dft"}, "notes": ["The remaining notes are on the crystal's structure and ground state.", "The gap in r²SCAN+U may be too narrow, but a U on Mo or W can also open a gap in a crystal that is really a metal.", "r²SCAN+U can choose the wrong magnetic order, or give one to a crystal that really has none."], "caution": "The crystal's structure or ground state is in some doubt; see the notes after the results.", "structure": {"cell": {"a": 6.749, "b": 6.831, "c": 3.122}, "sites": [["Ta", "2a", 0, 0, 0], ["Mo", "2c", 0.5, 0, 0.5], ["O", "4g", 0.2895, 0, 0], ["O", "4j", 0, 0.1863, 0.5]], "relaxed_in": "r²SCAN+U (U = 2.7 eV on Mo)", "starting_structure": "a calculated one from the Alexandria database"}, "ground_state": {"method": "r²SCAN+U", "program": "dft", "energy_above_hull_meV_per_atom": 0, "magnetic_order": "antiferromagnetic"}, "notes_on_the_results": {"notes": ["The anisotropy is not settled, since the spins' response to spin–orbit coupling could not be solved in second variation. Self-consistent runs, which don't need that response, weren't made.", "The remaining notes are on the crystal's structure and ground state.", "A U works against bonds between atoms of Mo or W, and favours moments in their place: in our tests with r²SCAN, it removed the pairs of MoO₂'s measured structure, and took the real La₂Mo₂O₇ from 9 to 67 meV per atom above the hull. Here such atoms have moments and lie near enough to bond, so those moments, the structure and any gap may be false, and the crystal may seem more stable than it is."]}, "run_times": {"this_calculation": ["r²SCAN single point with force-theorem magnetic anisotropy, stopped by an error (12 atoms, 64 k-points, spin-polarised): 13 s on 16 vCPUs (AMD EPYC).", "r²SCAN single point, 2 runs (12 atoms, spin-polarised): 7 s (64 k-points) and 9 s (108 k-points) on 4 vCPUs (AMD EPYC).", "pymatgen, Ewald sums of magnetic dipoles: 2 s on 4 vCPUs (Intel Xeon).", "Together these used 4.7 vCPU-minutes."]}}